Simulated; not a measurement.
{"series": "added HX (7.9 per nm², or 1/2 for each (1×1) cell of the unreconstructed face), on bare diamond(100), with symmetric dimers (2×1)", "what_changes": "the halogen X", "about": "These values are gathered from the members' own records, and the series may have further members that aren't given here. A pair of members is compared in the methods that have both. The methods disagree on it if two put it in opposite orders, each by more than any stated margin, and it's otherwise too close to tell if one is within that margin. Signs are counted likewise. A percentage is null where the mean size is within the margin. Agreement between methods doesn't show that they're right.", "quantities": [{"quantity": "the mean energy of HX(g) → HX(surface, split or whole), in eV", "methods_and_checks": ["r²SCAN+rVV10, on the lowest structures that a search on learned potentials and DFT's relaxations found. A mean or a change counts from the starting surface. RPBE, rev-vdW-DF2 and HSE06 are single points on the r²SCAN+rVV10 structures and lattice, and of those only rev-vdW-DF2 has dispersion. The cell keeps the untreated lattice, so a modified layer can be strained. Energies have no zero-point, thermal or spin–orbit terms, and none is a barrier. Against measurements, r²SCAN+rVV10 overbound atoms on metals by a mean 12% of their bonds (28% for halogens), where RPBE erred by 5%, and its shifts of levels were off by 38%. Both missed our marks. No binding energy was checked on a semiconductor."], "members": [{"member": "F", "note": "The added atoms lie on the surface, and break none of its back bonds. Still whole: 0 of the 8 HF.", "r²SCAN+rVV10": -3.29, "RPBE": -2.66, "rev-vdW-DF2": -3.05, "HSE06": -3.15}, {"member": "Cl", "note": "The added atoms lie on the surface, and break none of its back bonds. Still whole: 0 of the 8 HCl.", "r²SCAN+rVV10": -3.28, "RPBE": -2.42, "rev-vdW-DF2": -3.09, "HSE06": -3.04}], "agreement": {"margin": 0.03, "all methods": {"on_each_member's_sign": {"agree": 2, "disagree": 0}, "on_each_pair's_order": {"agree": 0, "disagree": 1}}, "RPBE against r²SCAN+rVV10": {"on_each_member's_sign": {"agree": 2, "disagree": 0}, "on_each_pair's_order": {"agree": 0, "disagree": 0, "too_close_to_tell": 1}, "mean_difference": 0.745, "mean_absolute_difference_as_percent_of_the_mean_size": 22.7, "mean_absolute_difference_in_changes_between_members_as_percent_of_their_mean_size": null}, "rev-vdW-DF2 against r²SCAN+rVV10": {"on_each_member's_sign": {"agree": 2, "disagree": 0}, "on_each_pair's_order": {"agree": 0, "disagree": 0, "too_close_to_tell": 1}, "mean_difference": 0.215, "mean_absolute_difference_as_percent_of_the_mean_size": 6.5, "mean_absolute_difference_in_changes_between_members_as_percent_of_their_mean_size": null}, "HSE06 against r²SCAN+rVV10": {"on_each_member's_sign": {"agree": 2, "disagree": 0}, "on_each_pair's_order": {"agree": 0, "disagree": 0, "too_close_to_tell": 1}, "mean_difference": 0.19, "mean_absolute_difference_as_percent_of_the_mean_size": 5.8, "mean_absolute_difference_in_changes_between_members_as_percent_of_their_mean_size": null}}}, {"quantity": "the rise of the vacuum level over the slab's inside, in eV", "methods_and_checks": ["r²SCAN+rVV10, on the lowest structures that a search on learned potentials and DFT's relaxations found. A mean or a change counts from the starting surface. RPBE, rev-vdW-DF2 and HSE06 are single points on the r²SCAN+rVV10 structures and lattice, and of those only rev-vdW-DF2 has dispersion. The cell keeps the untreated lattice, so a modified layer can be strained. Energies have no zero-point, thermal or spin–orbit terms, and none is a barrier. Against measurements, r²SCAN+rVV10 overbound atoms on metals by a mean 12% of their bonds (28% for halogens), where RPBE erred by 5%, and its shifts of levels were off by 38%. Both missed our marks. No binding energy was checked on a semiconductor."], "members": [{"member": "F", "r²SCAN+rVV10": -0.28, "RPBE": -0.35, "rev-vdW-DF2": -0.37, "HSE06": -0.22}, {"member": "Cl", "r²SCAN+rVV10": -0.4, "RPBE": -0.46, "rev-vdW-DF2": -0.56, "HSE06": -0.43}], "agreement": {"margin": 0.03, "all methods": {"on_each_member's_sign": {"agree": 2, "disagree": 0}, "on_each_pair's_order": {"agree": 1, "disagree": 0}}, "RPBE against r²SCAN+rVV10": {"on_each_member's_sign": {"agree": 2, "disagree": 0}, "on_each_pair's_order": {"agree": 1, "disagree": 0}, "mean_difference": -0.065, "mean_absolute_difference_as_percent_of_the_mean_size": 19.1, "mean_absolute_difference_in_changes_between_members_as_percent_of_their_mean_size": 8.3}, "rev-vdW-DF2 against r²SCAN+rVV10": {"on_each_member's_sign": {"agree": 2, "disagree": 0}, "on_each_pair's_order": {"agree": 1, "disagree": 0}, "mean_difference": -0.125, "mean_absolute_difference_as_percent_of_the_mean_size": 36.8, "mean_absolute_difference_in_changes_between_members_as_percent_of_their_mean_size": 58.3}, "HSE06 against r²SCAN+rVV10": {"on_each_member's_sign": {"agree": 2, "disagree": 0}, "on_each_pair's_order": {"agree": 1, "disagree": 0}, "mean_difference": 0.015, "mean_absolute_difference_as_percent_of_the_mean_size": 13.2, "mean_absolute_difference_in_changes_between_members_as_percent_of_their_mean_size": 75.0}}}, {"quantity": "the energy to take off CX(g), in eV", "methods_and_checks": ["r²SCAN+rVV10. Each value is one local removal from the lowest structure that a search found, with ligands from within 5 Å. What stays behind was only relaxed, so a value is an upper bound, and can jump by several eV between members with the atom that was within reach and how well its hole heals. All the methods share those structures, so their agreement doesn't make such a jump a trend in etching. None has been checked against a measurement. RPBE, rev-vdW-DF2 and HSE06 are single points on the r²SCAN+rVV10 structures and lattice, and of those only rev-vdW-DF2 has dispersion. The cell keeps the untreated lattice, so a modified layer can be strained. Energies have no zero-point, thermal or spin–orbit terms, and none is a barrier."], "members": [{"member": "F", "note": "Bonds cut: 3 C–C. It had 1 of its 1 ligand already.", "r²SCAN+rVV10": 9.17, "RPBE": 8.24, "rev-vdW-DF2": 9.14, "HSE06": 9.42}, {"member": "Cl", "note": "Bonds cut: 3 C–C. It had 1 of its 1 ligand already. With the rest in its lowest known form it would be 9.05 eV in r²SCAN+rVV10.", "r²SCAN+rVV10": 9.16, "RPBE": 7.81, "rev-vdW-DF2": 9.11, "HSE06": 9.27}], "agreement": {"margin": 0.03, "all methods": {"on_each_member's_sign": {"agree": 2, "disagree": 0}, "on_each_pair's_order": {"agree": 0, "disagree": 0, "too_close_to_tell": 1}}, "RPBE against r²SCAN+rVV10": {"on_each_member's_sign": {"agree": 2, "disagree": 0}, "on_each_pair's_order": {"agree": 0, "disagree": 0, "too_close_to_tell": 1}, "mean_difference": -1.14, "mean_absolute_difference_as_percent_of_the_mean_size": 12.4, "mean_absolute_difference_in_changes_between_members_as_percent_of_their_mean_size": null}, "rev-vdW-DF2 against r²SCAN+rVV10": {"on_each_member's_sign": {"agree": 2, "disagree": 0}, "on_each_pair's_order": {"agree": 0, "disagree": 0, "too_close_to_tell": 1}, "mean_difference": -0.04, "mean_absolute_difference_as_percent_of_the_mean_size": 0.4, "mean_absolute_difference_in_changes_between_members_as_percent_of_their_mean_size": null}, "HSE06 against r²SCAN+rVV10": {"on_each_member's_sign": {"agree": 2, "disagree": 0}, "on_each_pair's_order": {"agree": 0, "disagree": 0, "too_close_to_tell": 1}, "mean_difference": 0.18, "mean_absolute_difference_as_percent_of_the_mean_size": 2.0, "mean_absolute_difference_in_changes_between_members_as_percent_of_their_mean_size": null}}}, {"quantity": "the energy to take off CX₂(g), in eV", "methods_and_checks": ["r²SCAN+rVV10. Each value is one local removal from the lowest structure that a search found, with ligands from within 5 Å. What stays behind was only relaxed, so a value is an upper bound, and can jump by several eV between members with the atom that was within reach and how well its hole heals. All the methods share those structures, so their agreement doesn't make such a jump a trend in etching. None has been checked against a measurement. RPBE, rev-vdW-DF2 and HSE06 are single points on the r²SCAN+rVV10 structures and lattice, and of those only rev-vdW-DF2 has dispersion. The cell keeps the untreated lattice, so a modified layer can be strained. Energies have no zero-point, thermal or spin–orbit terms, and none is a barrier."], "members": [{"member": "F", "note": "Bonds cut: 3 C–C, 1 C–H and 2 C–F. It had none of its 2 ligands, and took 2 from other atoms.", "r²SCAN+rVV10": 8.45, "RPBE": 7.34, "rev-vdW-DF2": 8.4, "HSE06": 8.54}, {"member": "Cl", "note": "Bonds cut: 3 C–C, 1 C–H and 2 C–Cl. It had none of its 2 ligands, and took 2 from other atoms.", "r²SCAN+rVV10": 9.66, "RPBE": 7.8, "rev-vdW-DF2": 9.51, "HSE06": 9.39}], "agreement": {"margin": 0.03, "all methods": {"on_each_member's_sign": {"agree": 2, "disagree": 0}, "on_each_pair's_order": {"agree": 1, "disagree": 0}}, "RPBE against r²SCAN+rVV10": {"on_each_member's_sign": {"agree": 2, "disagree": 0}, "on_each_pair's_order": {"agree": 1, "disagree": 0}, "mean_difference": -1.48, "mean_absolute_difference_as_percent_of_the_mean_size": 16.4, "mean_absolute_difference_in_changes_between_members_as_percent_of_their_mean_size": 62.0}, "rev-vdW-DF2 against r²SCAN+rVV10": {"on_each_member's_sign": {"agree": 2, "disagree": 0}, "on_each_pair's_order": {"agree": 1, "disagree": 0}, "mean_difference": -0.1, "mean_absolute_difference_as_percent_of_the_mean_size": 1.1, "mean_absolute_difference_in_changes_between_members_as_percent_of_their_mean_size": 8.3}, "HSE06 against r²SCAN+rVV10": {"on_each_member's_sign": {"agree": 2, "disagree": 0}, "on_each_pair's_order": {"agree": 1, "disagree": 0}, "mean_difference": -0.09, "mean_absolute_difference_as_percent_of_the_mean_size": 2.0, "mean_absolute_difference_in_changes_between_members_as_percent_of_their_mean_size": 29.8}}}, {"quantity": "the energy to take off CX₄(g), in eV", "methods_and_checks": ["r²SCAN+rVV10. Each value is one local removal from the lowest structure that a search found, with ligands from within 5 Å. What stays behind was only relaxed, so a value is an upper bound, and can jump by several eV between members with the atom that was within reach and how well its hole heals. All the methods share those structures, so their agreement doesn't make such a jump a trend in etching. None has been checked against a measurement. RPBE, rev-vdW-DF2 and HSE06 are single points on the r²SCAN+rVV10 structures and lattice, and of those only rev-vdW-DF2 has dispersion. The cell keeps the untreated lattice, so a modified layer can be strained. Energies have no zero-point, thermal or spin–orbit terms, and none is a barrier."], "members": [{"member": "F", "note": "Bonds cut: 3 C–C, 1 C–H and 4 C–F. It had none of its 4 ligands, and took 4 from other atoms.", "r²SCAN+rVV10": 8.37, "RPBE": 7.17, "rev-vdW-DF2": 8.45, "HSE06": 8.27}, {"member": "Cl", "note": "Bonds cut: 3 C–C, 1 C–H and 4 C–Cl. It had none of its 4 ligands, and took 4 from other atoms.", "r²SCAN+rVV10": 9.69, "RPBE": 7.1, "rev-vdW-DF2": 9.56, "HSE06": 9.02}], "agreement": {"margin": 0.03, "all methods": {"on_each_member's_sign": {"agree": 2, "disagree": 0}, "on_each_pair's_order": {"agree": 0, "disagree": 1}}, "RPBE against r²SCAN+rVV10": {"on_each_member's_sign": {"agree": 2, "disagree": 0}, "on_each_pair's_order": {"agree": 0, "disagree": 1}, "mean_difference": -1.89, "mean_absolute_difference_as_percent_of_the_mean_size": 21.0, "mean_absolute_difference_in_changes_between_members_as_percent_of_their_mean_size": 105.3}, "rev-vdW-DF2 against r²SCAN+rVV10": {"on_each_member's_sign": {"agree": 2, "disagree": 0}, "on_each_pair's_order": {"agree": 1, "disagree": 0}, "mean_difference": -0.025, "mean_absolute_difference_as_percent_of_the_mean_size": 1.2, "mean_absolute_difference_in_changes_between_members_as_percent_of_their_mean_size": 15.9}, "HSE06 against r²SCAN+rVV10": {"on_each_member's_sign": {"agree": 2, "disagree": 0}, "on_each_pair's_order": {"agree": 1, "disagree": 0}, "mean_difference": -0.385, "mean_absolute_difference_as_percent_of_the_mean_size": 4.3, "mean_absolute_difference_in_changes_between_members_as_percent_of_their_mean_size": 43.2}}}]}